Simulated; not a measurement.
{"formula": "Zr2(PO4)2(SO4)", "space_group": "Cc", "property": "band gap", "method": {"name": "HSE06, without phonons or spin–orbit coupling, but for the values that name the coupling", "program": "dft"}, "notes": ["HSE06's band edges were sought on its k-mesh, at points where the ground state's bands lie at or near their edges, and where its own levels pointed to a narrower gap. So a place that symmetry doesn't fix is usually taken from those bands, and is only rough.", "Coordinates of k are in the reciprocal axes of the conventional cell."], "structure": {"cell": {"a": 15.466, "b": 8.898, "c": 9.216, "beta": 124.3}, "sites": [["Zr", "4a", 0, 0.2393, 0], ["Zr", "4a", 0.2169, 0.2518, 0.6483], ["P", "4a", 0.1085, 0.033, 0.8243], ["P", "4a", 0.2477, 0.3913, 0.3254], ["S", "4a", 0.4648, 0.1057, 0.8234], ["O", "4a", 0.0387, 0.1336, 0.853], ["O", "4a", 0.0355, 0.0635, 0.1614], ["O", "4a", 0.0579, 0.3274, 0.4793], ["O", "4a", 0.1487, 0.3231, 0.1654], ["O", "4a", 0.1763, 0.0676, 0.4838], ["O", "4a", 0.1766, 0.1316, 0.7917], ["O", "4a", 0.248, 0.3662, 0.4901], ["O", "4a", 0.2494, 0.4394, 0.7962], ["O", "4a", 0.3449, 0.3175, 0.3511], ["O", "4a", 0.3729, 0.1762, 0.8057], ["O", "4a", 0.4616, 0.0566, 0.348], ["O", "4a", 0.4633, 0.1311, 0.6653]], "relaxed_in": "r²SCAN", "starting_structure": "a calculated one from the Materials Project"}, "values": {"band_gap_eV": 6.17, "gap_type": "indirect", "valence_top_at": "zone-boundary point k = (1, 0, 0)", "conduction_bottom_at": "near k = (0.46, 0, −0.28)", "least_direct_gap_eV": 6.21, "least_direct_gap_at": "near k = (0.08, 0.28, 0)", "band_gap_with_spin_orbit_eV": 6.15}, "ground_state": {"method": "r²SCAN", "program": "dft", "energy_above_hull_meV_per_atom": 0, "band_gap_eV": 4.98, "magnetic_order": "none"}, "notes_on_the_results": {"notes": ["The gap with spin–orbit coupling is HSE06's, less the 0.02 eV that the coupling takes from the gap in r²SCAN on this structure."], "on_the_method": {"known_error": "In our tests on 19 crystals other than halides to which it gave over 6 eV, HSE06 missed the measured gap, mostly an edge of absorption, by 0.65 eV on average, and was usually too narrow."}}, "run_times": {"this_property": ["HSE06 single point with band energies (34 atoms, 16 k-points, bands at 6 k-points): 83 s on 16 vCPUs (AMD EPYC).", "r²SCAN+SOC single point with band energies (34 atoms, 24 k-points, with a search for the band edges over many further k-points): 2.7 min on 16 vCPUs (AMD EPYC).", "Together these used 66 vCPU-minutes.", "Of these, the runs added for a study of the band edges with spin–orbit coupling (methods run: r²SCAN+SOC) used 43 vCPU-minutes.", "A calculation may also rest on runs that weren't added for it."]}}